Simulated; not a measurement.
{"formula": "Li3MnV(PO4)3", "space_group": "P-1", "property": "Bader charges", "method": {"name": "r²SCAN+U (U = 1.7 eV on Mn and 1 eV on V), with Bader's analysis of the density", "program": "our DFT code", "known_error": "In our tests on over 100 crystals, our DFT code's and VASP's mean charges of an element differed by 0.01 e in the median, and by about 0.3 e at most, in perchlorates, where our DFT code's match a calculation with all the electrons."}, "notes": ["Sites are numbered by element in the order of the structure's list, and are given only where an element's atoms differ by 0.05 e or more.", "A Bader charge is not an oxidation state: in a salt it's usually smaller, and in an alloy it also counts how the atoms share the space.", "Our own script averages the atoms' charges, and gives any maximum of the density on a bond between two like atoms of a non-metal or metalloid to those atoms.", "The remaining notes are on the crystal's structure and ground state.", "In our tests on oxides, the gap in r²SCAN with a U missed measured ones by 0.5 eV on average, and was about as often too wide as too narrow.", "r²SCAN+U can choose the wrong magnetic order, or give one to a crystal that really has none.", "With a U, an order of the d orbitals can distort a crystal far more than it really does."], "caution": "The crystal's structure or ground state is in some doubt; see the notes after the results.", "structure": {"cell": {"a": 8.399, "b": 8.426, "c": 8.848, "alpha": 90.5, "beta": 117.56, "gamma": 119.82}, "sites": [["Li", "2i", 0.0665, 0.2266, 0.1502], ["Li", "2i", 0.1886, 0.4157, 0.8531], ["Li", "2i", 0.4159, 0.835, 0.1472], ["Mn", "2i", 0.2955, 0.1474, 0.9441], ["V", "2i", 0.2971, 0.6511, 0.4468], ["P", "2i", 0.2038, 0.7393, 0.7506], ["P", "2i", 0.2146, 0.9534, 0.2494], ["P", "2i", 0.4876, 0.5331, 0.2515], ["O", "2i", 0.0291, 0.3789, 0.2878], ["O", "2i", 0.0524, 0.003, 0.2142], ["O", "2i", 0.1379, 0.7545, 0.284], ["O", "2i", 0.1935, 0.6636, 0.5834], ["O", "2i", 0.2302, 0.9316, 0.0833], ["O", "2i", 0.2861, 0.3537, 0.0878], ["O", "2i", 0.2971, 0.9522, 0.787], ["O", "2i", 0.3409, 0.3407, 0.7893], ["O", "2i", 0.3454, 0.6981, 0.9096], ["O", "2i", 0.3994, 0.6445, 0.2898], ["O", "2i", 0.421, 0.5284, 0.5861], ["O", "2i", 0.4423, 0.1044, 0.4094]], "relaxed_in": "r²SCAN+U (U = 1.7 eV on Mn and 1 eV on V)", "starting_structure": "a calculated one from the Materials Project"}, "values": {"mean_charges_e": {"Li": 0.91, "Mn": 1.62, "V": 2.33, "P": 3.88, "O": -1.53}, "charges_of_unlike_sites_e": {"O1": -1.53, "O2": -1.58, "O3": -1.51, "O4": -1.38, "O5": -1.6, "O6": -1.6, "O7": -1.57, "O8": -1.58, "O9": -1.6, "O10": -1.48, "O11": -1.45, "O12": -1.45}, "mean_basin_volumes_Å3": {"Li": 3.2, "Mn": 9.9, "V": 6.9, "P": 2.8, "O": 15.5}}, "ground_state": {"method": "r²SCAN+U", "program": "our DFT code", "energy_above_hull_meV_per_atom": 26, "magnetic_order": "antiferromagnetic", "kind_of_order_is_decided_in_this_method": false}, "notes_on_the_results": {"notes": ["The basins leave out 4% of the cell, where the density is under 0.001 electrons per bohr³.", "The remaining notes are on the crystal's structure and ground state.", "The crystal's relaxation began in space group R-3 with 40 atoms in the primitive cell, and didn't keep that symmetry.", "The magnetic order is undecided, since the lowest states are too close to rank with confidence.", "The gap depends on the order: in r²SCAN+U and on the same k-points, another state, with a net moment of 6.0 μB per formula unit, has a gap that is 0.13 eV narrower."]}, "run_times": {"this_property": ["Our DFT code, r²SCAN+U single point with Bader charges (80 atoms, 45 k-points, spin-polarised): 3.9 min on 16 vCPUs (Intel Xeon)."]}}